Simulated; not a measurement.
{"formula": "Cu2BeSnS4", "space_group": "I-42m", "property": "infrared spectrum", "method": {"name": "r²SCAN, from the harmonic vibrations at Γ and the Born charges", "program": "dft", "known_error": "In our tests of r²SCAN on 200 measured infrared and Raman lines of 41 crystals, half of the frequencies were within 1.6% and nine in ten within 7%, soft ones worst, but no intensity was compared with a measurement."}, "notes": ["By symmetry, the optical modes are 2A1 + 2B1, seen in Raman spectra alone; 4B2 + 6E, seen in both Raman and infrared spectra; and A2, seen in neither.", "The lines are at their harmonic, transverse frequencies. Stability away from Γ wasn't calculated. Intensities are areas, averaged over directions and for a mole of the formula as it's written. A relative one has the largest as 100, and is null where symmetry forbids the line. Brackets give the direction of the field that is absorbed. Only the main shares of the kinetic energy are given. A line with no motion named may still stretch bonds.", "The remaining notes are on the crystal's structure and ground state.", "The ground state's two gaps alone don't show whether spin–orbit coupling has inverted the bands.", "r²SCAN puts Cu's and Ag's filled d levels too high, so such a compound's gap is typically 0.6 to 1.1 eV too narrow, and can close."], "caution": "Some of these results are doubtful; see the notes after them.", "structure": {"cell": {"a": 5.23, "c": 10.712}, "sites": [["Cu", "4d", 0, 0.5, 0.25], ["Be", "2a", 0, 0, 0], ["Sn", "2b", 0, 0, 0.5], ["S", "8i", 0.2243, 0.2243, 0.1255]], "relaxed_in": "r²SCAN", "starting_structure": "a calculated one, made by putting other elements into a structure from the Materials Project or the Crystallography Open Database and relaxing it with the learned potential PET-OMat"}, "values": {"infrared_active_lines": 10, "strongest_line_cm-1": 462, "its_intensity_km_per_mol": 1256, "total_intensity_km_per_mol": 2521, "highest_polar_longitudinal_frequency_cm-1": 557, "lines": [{"frequency_cm-1": 84, "symmetry": "E (⊥ c)", "relative_intensity": 0, "raman_active": true, "kinetic_energy": "Cu 45%, Sn 40%, S 15%"}, {"frequency_cm-1": 92, "symmetry": "B1", "relative_intensity": null, "raman_active": true, "kinetic_energy": "Cu 90%"}, {"frequency_cm-1": 116, "symmetry": "E (⊥ c)", "relative_intensity": 0, "raman_active": true, "kinetic_energy": "Cu 90%"}, {"frequency_cm-1": 125, "symmetry": "B2 (∥ c)", "relative_intensity": 0, "raman_active": true, "kinetic_energy": "Sn 54%, Cu 27%"}, {"frequency_cm-1": 196, "symmetry": "B2 (∥ c)", "relative_intensity": 4, "raman_active": true, "kinetic_energy": "S 51%, Cu 39%"}, {"frequency_cm-1": 219, "symmetry": "E (⊥ c)", "relative_intensity": 27, "raman_active": true, "kinetic_energy": "S 63%, Cu 21%"}, {"frequency_cm-1": 274, "symmetry": "E (⊥ c)", "relative_intensity": 0, "raman_active": true, "kinetic_energy": "S 85%"}, {"frequency_cm-1": 290, "symmetry": "A2", "relative_intensity": null, "raman_active": false, "kinetic_energy": "S 100%"}, {"frequency_cm-1": 313, "symmetry": "A1", "relative_intensity": null, "raman_active": true, "kinetic_energy": "S 100%"}, {"frequency_cm-1": 321, "symmetry": "B1", "relative_intensity": null, "raman_active": true, "kinetic_energy": "S 90%"}, {"frequency_cm-1": 327, "symmetry": "A1", "relative_intensity": null, "raman_active": true, "kinetic_energy": "S 100%"}, {"frequency_cm-1": 331, "symmetry": "E (⊥ c)", "relative_intensity": 29, "raman_active": true, "kinetic_energy": "S 82%, Sn 17%"}, {"frequency_cm-1": 348, "symmetry": "B2 (∥ c)", "relative_intensity": 11, "raman_active": true, "kinetic_energy": "S 87%"}, {"frequency_cm-1": 462, "symmetry": "E (⊥ c)", "relative_intensity": 100, "raman_active": true, "kinetic_energy": "Be 88%", "motion": "stretches Be–S"}, {"frequency_cm-1": 544, "symmetry": "B2 (∥ c)", "relative_intensity": 28, "raman_active": true, "kinetic_energy": "Be 85%", "motion": "stretches Be–S"}]}, "ground_state": {"method": "r²SCAN", "program": "dft", "energy_above_hull_meV_per_atom": 26, "magnetic_order": "none"}, "notes_on_the_results": {"notes": ["The Born charges, as means over directions and each element's atoms, are 0.70 for Cu, 1.81 for Be, 3.26 for Sn and −1.62 for S.", "Spin–orbit coupling may invert the bands, and these values, which leave it out, could then be far off."]}, "run_times": {"this_property": ["r²SCAN DFPT Γ-point phonons, permittivity and Born charges with their ground state (8 atoms, 245 k-points, 245-point k-mesh for the density and further k-points of its own for the field's response): 48 s on 16 vCPUs (AMD EPYC)."]}}